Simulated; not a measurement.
{"formula": "Rb2Sn2SeS2", "space_group": "C2/m", "property": "refractive index and optical absorption", "method": {"name": "r²SCAN+rVV10 by independent particles, moved to HSE06's gap, without excitons, local fields, phonons or spin–orbit coupling", "program": "dft", "known_error": "In our tests on 54 crystals with direct gaps over 1.2 eV, it missed the refractive index measured below the gap by 3% on average, while Abbe numbers were about a quarter too high, and absorption near the edge was often only half the measured."}, "caution": "The crystal's structure or ground state is in some doubt; see the notes after the results.", "structure": {"cell": {"a": 13.195, "b": 3.974, "c": 9.621, "beta": 121.62}, "sites": [["Rb", "4i", 0.4413, 0, 0.6679], ["Sn", "4i", 0.2351, 0, 0.127], ["Se", "2a", 0, 0, 0], ["S", "4i", 0.189, 0, 0.6648]], "relaxed_in": "r²SCAN+rVV10", "starting_structure": "a calculated one from the Alexandria database"}, "values": {"refractive_index_at_long_wavelengths": 2.85, "electronic_permittivity": 8.15, "refractive_index_at_589_nm": 2.94, "refractive_index_at_589_nm_by_polarisation": {"at 21° from a": 2.42, "at 52° from c": 3.2, "along b": 3.45}, "birefringence_at_long_wavelengths": 0.49, "birefringence_at_589_nm": 1.032, "abbe_number": null, "onset_of_direct_absorption_at_1_per_μm_eV": 1.1, "onset_above_band_gap_eV": 0.23, "onset_of_direct_absorption_at_10_per_μm_eV": 1.82, "direct_absorption_at_589_nm_per_μm": 18, "efficiency_of_an_ideal_solar_cell_0.5_μm_thick_by_direct_absorption_percent": 23.0}, "ground_state": {"method": "r²SCAN+rVV10", "program": "dft", "energy_above_hull_meV_per_atom": 52, "magnetic_order": "none"}, "notes_on_the_results": {"notes": ["Every transition is moved up by 0.21 eV, which makes the least direct gap 1.01 eV, as in HSE06. The band gap in HSE06 is 0.87 eV, and without phonons nothing is absorbed between the two.", "The transition across r²SCAN+rVV10's least direct gap, at Γ, is weak: its Kane energy 2|p|²/m is 0.64 eV, as a mean over polarisations. The first transition at that point whose mean Kane energy is 1 eV or more lies 1.43 eV higher.", "Some polarisation reaches 1 per μm at 1.02 eV, and at 1.80 eV all of them do, a spread of 0.77 eV. The first polarisation lies at 22° from c and the last at 46° from c, 68° apart.", "Up to 8 eV, the mean ε₂, smoothed by 0.1 eV, has peaks of 6.8 at 2.0 eV, 8.7 at 2.4 eV, 6.9 at 3.3 eV and 9.3 at 4.9 eV.", "Light of 589 nm lies above the direct gap, so the index there is the real part of a complex one, which we haven't tested and which can change fast with the wavelength. The mean index doesn't rise from 656 nm to 486, where it is 3.81 and 2.42, so it has no Abbe number.", "Sunlight (AM1.5G) offers 52.1 mA/cm² above the band gap of 0.87 eV, of which a film 500 nm thick on a mirror, with no reflection at its front, absorbs 42.9 by direct transitions. With only the radiative loss of a perfect absorber with that gap, a film's efficiency would be 23.0%.", "The onsets share the error of HSE06's gap. In our tests on 27 semiconductors to which it gave under 1 eV, HSE06 missed the measured gap by 0.2 eV on average.", "The remaining notes are on the crystal's structure and ground state.", "At its size, the gap in r²SCAN+rVV10 is typically 20 to 40% too narrow, by our tests, and can be under half the real one."]}, "run_times": {"this_property": ["HSE06 single point with band energies (7 atoms, 81 k-points, bands at 6 k-points): 25 s on 16 vCPUs (Intel Xeon).", "r²SCAN+rVV10 single point with independent-particle optics (7 atoms, 144 k-points, 75 bands, k·p interpolation between the k-points): 43 s on 4 vCPUs (Intel Xeon).", "r²SCAN+rVV10 single point with independent-particle optics (7 atoms, 144 k-points, 1 k-point for the optics, 12 empty bands): 24 s on 4 vCPUs (Intel Xeon).", "Together these used 11 vCPU-minutes."]}}